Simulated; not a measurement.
{"conductor": "Mo (bcc)", "boundary": "Σ7 (321)[-111] symmetric tilt boundary", "disorientation_deg": 38.2, "guest": "Sn", "series": ["The resistance that guests add to the Σ7 (321)[-111] symmetric tilt boundary of Mo (bcc)", "The resistance that Sn adds to conductors' grain boundaries"], "method": "Landauer transmission at zero bias between two semi-infinite perfect crystals, from plane-wave PAW DFT in our DFT code, in r²SCAN, PBEsol and LAK (the meta-GGA of Lebeda, Aschebrock and Kümmel), all on one structure. The junction's potential comes from a slab of 59 atoms, with about 15 Å or more of each crystal, k-points that span 38 Å or more, a Gaussian smearing of 0.1 eV and no search for lower electronic states. Each crystal's potential comes from a bulk run of its own. The plane waves fade out smoothly around 450 eV in r²SCAN, 300 eV in PBEsol and 570 eV in LAK. The conductance per area, G, is averaged over the electrons' energies at 300 K, with the atoms at rest, and is summed over 1,565 inequivalent k-points in r²SCAN, which the program refined. With G₁ and G₂ the perfect crystals' ballistic conductances, the specific resistance is 1/G − (1/G₁ + 1/G₂)/2, a formula that takes the arriving electrons' directions to be randomised. 1 fΩ m² is 10⁻¹⁵ Ω m². Those sizes and methods are of the cell with 5.38 guests per nm². The clean boundary has the same cutoffs, in its own repeat.", "structure_found_by": "The clean boundary is flat, ordered and at 0 K. 2,444 trials on interatomic potentials, ranked by the learned potential PET-MAD, proposed its forms. r²SCAN relaxed the best in a periodic bicrystal, whose boundaries are about 13 Å apart, and this is the lowest that ended soundly, or the simplest that ties with it. It was then set between two perfect crystals at r²SCAN's lattice, which were held at the offset of that bicrystal's grains, and r²SCAN relaxed the 20 Å between them again, in a slab with about 7 Å or more of each. At 1.08 guests per nm², a learned potential proposed the guest's sites, r²SCAN relaxed 6 of them, and the lowest sound one was taken. Each denser cell starts from that site in a smaller repeat, with no new search, so it needn't be the lowest form at its coverage, and whether it would form wasn't calculated. Every cell was relaxed as a bicrystal with guests at one of its two boundaries, whose grains could part and slide, and then between perfect crystals as the clean one was. The guests are an ordered array, and not a random one. The dilute guest had no moment over 0.1 μB, so no cell has spin.", "tests": "On 15 ordered grain boundaries in 11 conductors, 25 Å of each crystal in the slab changed the resistance by at most 0.5%. Relaxing a region about 10 Å thicker around each of those boundaries changed its resistance by at most 2%. As a second code, SIESTA with TBtrans repeated 200 of our smaller ordered boundaries in PBEsol, on the same structures and by the same formula. Of those, 95 had a guest, and 183 were drawn at random. It gave no result on 2 more. Our DFT code's whole resistance differed from SIESTA's by a median 1.3%, and by at most 20%. In seven null tests, in which the guest was the host's own atom in a shaken supercell, the resistance came within 1.5% of the clean boundary's, and our margin for a real change is twice that. Without the refined run, what the guests add in the main method moved by a median 0.2% of the clean boundary's resistance, and by at most 3%, in 51 cells of 19 cases. A null test at copper's coherent twin was then 3.6% off, so without that run the margin is 7% at a boundary that reflects under a tenth.", "lab_check": "We found no usable measurement of what a known amount of an impurity adds to a boundary's resistance. On elemental metals' clean boundaries this method missed its lab check, as in earlier studies, since real polycrystals resisted up to several times as much.", "the_dilute_site": {"about": "In r²SCAN, PBEsol and RPBE, on r²SCAN's structures, scaled to each method's lattice, at a fixed length and at 0 K. A negative energy favours the boundary over the guest's lowest site in the bulk. In 20 tests, twice the area moved such an energy by about 0.04 eV on average (3 to 6% of the mean size), and by 0.2 eV at most. The lab check above isn't of these energies.", "sort": "in place of Mo", "distance_from_the_boundary's_plane_A": 0.71, "segregation_energy_eV": {"r²SCAN": -0.88, "PBEsol": -0.91, "RPBE": -0.91}}, "by_coverage": [{"guests_per_nm2": 1.08, "guests'_spacing_along_their_rows_and_between_those_A": [9.3, 9.9], "doubts": ["Some of these results are doubtful; see the notes after them."], "results": {"r²SCAN": {"specific_resistance_fOhm_m2": 0.827, "conductance_per_fOhm_m2": 0.6005, "perfect_crystal's_ballistic_conductance_per_fOhm_m2": 1.19, "percent_of_channels_reflected": 49.6, "program's_estimate_of_the_k_sum's_error_in_the_conductance_percent": 0.8}, "PBEsol": {"specific_resistance_fOhm_m2": 0.793, "conductance_per_fOhm_m2": 0.6233, "perfect_crystal's_ballistic_conductance_per_fOhm_m2": 1.23, "percent_of_channels_reflected": 49.4, "program's_estimate_of_the_k_sum's_error_in_the_conductance_percent": 0.8}, "LAK": {"specific_resistance_fOhm_m2": 0.87, "conductance_per_fOhm_m2": 0.5738, "perfect_crystal's_ballistic_conductance_per_fOhm_m2": 1.15, "percent_of_channels_reflected": 49.9, "program's_estimate_of_the_k_sum's_error_in_the_conductance_percent": 0.8}}, "clean_boundary's_specific_resistance_fOhm_m2": {"r²SCAN": 0.767, "PBEsol": 0.738, "LAK": 0.802}, "added_resistance_fOhm_m2": {"r²SCAN": 0.06, "PBEsol": 0.055, "LAK": 0.068}, "added_as_percent_of_the_clean": {"r²SCAN": 8, "PBEsol": 7, "LAK": 9}, "agreement": "All 3 methods with a value have it raise the resistance, by 7% to 9%.", "in_r²SCAN": {"guest's_neighbours_within_1.25_times_its_shortest_bonds_A": {"Mo": [2.78, 2.83, 2.85, 2.89, 2.89, 3.09, 3.14, 3.16, 3.17, 3.22, 3.22, 3.41]}, "widening_over_the_clean_boundary_A": 0.04, "grains'_slide_from_the_start_A": 0.17, "largest_change_in_a_distance_under_3.5_A_from_the_start_A": 0.11, "guest's_Bader_charge_e": -0.18}, "notes_on_the_results": {"doubts": ["In r²SCAN and PBEsol and LAK this cell or the clean one lacks the second, refined self-consistent run, so their difference is less sure.", "In the transmission's longer slab r²SCAN leaves a force of 0.12 eV/Å on a relaxed atom."]}}, {"guests_per_nm2": 2.69, "guests'_spacing_along_their_rows_and_between_those_A": [5.5, 6.8], "doubts": ["Some of these results are doubtful; see the notes after them."], "results": {"r²SCAN": {"specific_resistance_fOhm_m2": 0.94, "conductance_per_fOhm_m2": 0.562, "perfect_crystal's_ballistic_conductance_per_fOhm_m2": 1.19, "percent_of_channels_reflected": 52.8, "program's_estimate_of_the_k_sum's_error_in_the_conductance_percent": 0.8}, "PBEsol": {"specific_resistance_fOhm_m2": 0.895, "conductance_per_fOhm_m2": 0.5861, "perfect_crystal's_ballistic_conductance_per_fOhm_m2": 1.23, "percent_of_channels_reflected": 52.5, "program's_estimate_of_the_k_sum's_error_in_the_conductance_percent": 0.8}, "LAK": {"specific_resistance_fOhm_m2": 0.998, "conductance_per_fOhm_m2": 0.5343, "perfect_crystal's_ballistic_conductance_per_fOhm_m2": 1.15, "percent_of_channels_reflected": 53.3, "program's_estimate_of_the_k_sum's_error_in_the_conductance_percent": 0.7}}, "clean_boundary's_specific_resistance_fOhm_m2": {"r²SCAN": 0.767, "PBEsol": 0.738, "LAK": 0.802}, "added_resistance_fOhm_m2": {"r²SCAN": 0.173, "PBEsol": 0.157, "LAK": 0.197}, "added_as_percent_of_the_clean": {"r²SCAN": 23, "PBEsol": 21, "LAK": 25}, "agreement": "All 3 methods with a value have it raise the resistance, by 21% to 25%.", "in_r²SCAN": {"guest's_neighbours_within_1.25_times_its_shortest_bonds_A": {"Mo": [2.77, 2.77, 2.79, 2.82, 2.94, 3.09, 3.1, 3.14, 3.26, 3.28, 3.31, 3.33]}, "widening_over_the_clean_boundary_A": 0.12, "grains'_slide_from_the_start_A": 0.33, "largest_change_in_a_distance_under_3.5_A_from_the_start_A": 0.28, "guest's_Bader_charge_e": -0.18}, "notes_on_the_results": {"doubts": ["In r²SCAN and PBEsol and LAK this cell or the clean one lacks the second, refined self-consistent run, so their difference is less sure.", "In the transmission's longer slab r²SCAN leaves a force of 0.12 eV/Å on a relaxed atom."]}}, {"guests_per_nm2": 5.38, "guests'_spacing_along_their_rows_and_between_those_A": [2.7, 6.8], "doubts": ["Some of these results are doubtful; see the notes after them."], "results": {"r²SCAN": {"specific_resistance_fOhm_m2": 1.11, "conductance_per_fOhm_m2": 0.5123, "perfect_crystal's_ballistic_conductance_per_fOhm_m2": 1.19, "percent_of_channels_reflected": 57.0, "program's_estimate_of_the_k_sum's_error_in_the_conductance_percent": 0.7}, "PBEsol": {"specific_resistance_fOhm_m2": 1.06, "conductance_per_fOhm_m2": 0.5336, "perfect_crystal's_ballistic_conductance_per_fOhm_m2": 1.23, "percent_of_channels_reflected": 56.7, "program's_estimate_of_the_k_sum's_error_in_the_conductance_percent": 0.7}, "LAK": {"specific_resistance_fOhm_m2": 1.17, "conductance_per_fOhm_m2": 0.4909, "perfect_crystal's_ballistic_conductance_per_fOhm_m2": 1.15, "percent_of_channels_reflected": 57.2, "program's_estimate_of_the_k_sum's_error_in_the_conductance_percent": 0.7}}, "clean_boundary's_specific_resistance_fOhm_m2": {"r²SCAN": 0.767, "PBEsol": 0.738, "LAK": 0.802}, "added_resistance_fOhm_m2": {"r²SCAN": 0.346, "PBEsol": 0.324, "LAK": 0.364}, "added_as_percent_of_the_clean": {"r²SCAN": 45, "PBEsol": 44, "LAK": 45}, "agreement": "All 3 methods with a value have it raise the resistance, by 44% to 45%.", "in_r²SCAN": {"guest's_neighbours_within_1.25_times_its_shortest_bonds_A": {"Sn": [2.73, 2.73], "Mo": [2.78, 2.92, 2.92, 3.07, 3.07, 3.24, 3.24]}, "widening_over_the_clean_boundary_A": 0.22, "grains'_slide_from_the_start_A": 0.4, "largest_change_in_a_distance_under_3.5_A_from_the_start_A": 0.36, "guest's_Bader_charge_e": -0.11}, "notes_on_the_results": {"doubts": ["From its start at the searched site the grains slid by 0.4 Å, and neighbours' distances changed by up to 0.4 Å. So the boundary has changed its form, and the added resistance includes that.", "In r²SCAN and PBEsol and LAK this cell or the clean one lacks the second, refined self-consistent run, so their difference is less sure.", "In the transmission's longer slab r²SCAN leaves a force of 0.12 eV/Å on a relaxed atom."]}}], "the_boundary": {"about": "In r²SCAN, for the clean boundary in the periodic bicrystal. A bond joins atoms within 3.8 Å. An atom is disturbed if its neighbours lie, as a root mean square, over a tenth of the shortest bond from their places in either grain.", "lattice_constants_A": [3.151, 3.151, 3.151], "energy_J_m2": 1.988, "excess_volume_A3_per_A2": 0.24, "repeat's_area_A2": 18.6, "the_boundary's_plane_is": "no mirror or glide plane", "disturbed_atoms_per_nm2": 32.3, "net_bonds_missing_per_nm2": 10.8, "shortest_distances_A": {"bicrystal": {"Mo–Mo": 2.5}, "bulk": {"Mo–Mo": 2.73}}}, "structure_at_5.38_guests_per_nm2": {"guest's_place_among_the_atoms_between_counted_from_0": 11, "repeat_in_the_plane_A": [[2.7287, 0.0, 0.0], [-0.9096, 6.8065, 0.0]], "lower_crystal": {"fills_the_heights_below_A": 3.269, "vectors_A": [[2.7287, 0.0, 0.0], [-0.9096, 6.8065, 0.0], [-0.9096, 2.4309, 0.8421]], "atoms_A": [["Mo", -0.015, 4.639, 6.217]]}, "atoms_between_A": [["Mo", 1.803, 4.148, 3.692], ["Mo", 0.887, 6.577, 4.526], ["Mo", 0.882, 2.199, 5.364], ["Mo", -0.023, 4.624, 6.214], ["Mo", -0.026, 0.261, 7.06], ["Mo", 1.814, 2.692, 7.909], ["Mo", 0.895, 5.121, 8.725], ["Mo", 0.884, 0.737, 9.593], ["Mo", -0.008, 3.179, 10.422], ["Mo", 1.787, 5.584, 11.194], ["Mo", 1.769, 1.26, 12.081], ["Sn", 0.573, 3.446, 13.6], ["Mo", -0.061, 6.148, 13.604], ["Mo", 1.774, 1.263, 15.124], ["Mo", 1.792, 5.588, 16.012], ["Mo", -0.004, 3.183, 16.78], ["Mo", 0.89, 0.743, 17.612], ["Mo", 0.901, 5.127, 18.484], ["Mo", 1.819, 2.695, 19.294], ["Mo", -0.024, 0.264, 20.147], ["Mo", -0.013, 4.628, 20.991], ["Mo", 0.888, 2.21, 21.843], ["Mo", 0.9, 6.581, 22.669]], "upper_crystal": {"fills_the_heights_above_A": 23.095, "vectors_A": [[-2.7287, 0.0, 0.0], [0.9096, -6.8065, 0.0], [0.9096, -2.4309, 0.8421]], "atoms_A": [["Mo", 1.807, 2.699, 19.305]]}}, "run_times": ["r²SCAN relaxation between two leads, in our DFT code, 2 runs (39 atoms): 66 to 83 s each on 16 vCPUs (AMD EPYC).", "r²SCAN relaxation of a bicrystal and its third vector, in our DFT code, 2 runs (150 atoms): 181 to 258 s each on 32 vCPUs (AMD EPYC).", "r²SCAN relaxation between two leads, in our DFT code, 2 runs (78 to 195 atoms): 87 to 1,798 s each on 32 vCPUs (AMD EPYC, Intel Xeon).", "r²SCAN transmission in our DFT code (295 atoms): 510 s on one H100.", "PBEsol transmission in our DFT code (295 atoms): 460 s on one H100.", "LAK transmission in our DFT code (295 atoms): 730 s on one H100.", "r²SCAN transmission in our DFT code, 2 runs (59 atoms): 2,226 to 2,532 s each on 16 vCPUs (Intel Xeon).", "PBEsol transmission in our DFT code, 2 runs (59 atoms): 720 to 1,383 s each on 16 vCPUs (AMD EPYC, Intel Xeon).", "LAK transmission in our DFT code, 2 runs (59 atoms): 2,984 to 3,242 s each on 16 vCPUs (AMD EPYC 9755, Intel Xeon).", "r²SCAN relaxation of a bicrystal and its third vector, in our DFT code, 4 runs (30 to 60 atoms): 48 to 304 s each on 16 vCPUs (AMD EPYC).", "r²SCAN transmission in our DFT code (118 atoms): 1,582 s on 32 vCPUs (AMD EPYC).", "PBEsol transmission in our DFT code (118 atoms): 1,271 s on 32 vCPUs (AMD EPYC).", "LAK transmission in our DFT code (118 atoms): 3,345 s on 32 vCPUs (Intel Xeon)."]}